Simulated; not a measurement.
{"material": "amorphous SiO₂/largely crystalline HfO₂ with an oxide layer of 50% In and 50% Nb", "family": "dipole layers between amorphous silica and largely crystalline hafnia", "design": {"dopant": "Nb", "codopant": "In", "share": 50}, "added_cations_1e14_per_cm2": {"In": 3.63, "Nb": 3.63}, "method": "Learned potentials made this structure. NEP89 quenched the two films, and PET-MAD relaxed them, and then, with every mass set to 25 u, melted the middle of the stack at 5000 K, held it at 3200 K for 4.5 ps, cooled it to 1400 K in 9 ps and then to 100 K, and relaxed it. r²SCAN at 500 eV (PAW, Γ point, dipole correction) then relaxed it for up to 12 steps, towards 0.12 eV/Å. Atoms tagged 0 stayed where the potentials put them, and those tagged 2 moved as one body. The undoped stacks' and crystalline oxides' values were calculated beforehand in the DFT code, with the same PAW files. A threshold shift is the vacuum step of a blank, which is the same stack with a layer of HfO₂, less this stack's.", "check_against_measurements": "This method missed its check: for six elements, differences between mean shifts were 0.32 V off, where 0.25 was allowed and predicting no change gives 0.44. That supports a large change's direction, and not its size. The other quantities are unchecked. No measured shift was compared for In. No measured shift was compared for Nb.", "limits": "There is no silicon channel, gate metal or fixed charge, and the layer was put at the interface by hand. The potentials have no explicit long-range electrostatics. PET-MAD's energies favour large dipoles more than r²SCAN's do, so it probably exaggerates differences between layers. The slab's free faces can set its gap. The melt's height is fixed by an assumed volume for each oxide, which the added thickness mostly repeats.", "note": "This is one small glass. Its step scatters from glass to glass by 0.6 to 1.2 V, depending on the layer, so only the mean of many is a prediction. A state's shares are as the DFT code divides it among the atoms, and another division would give other shares.", "zero_of_the_shifts": "The blank only adds HfO₂ to HfO₂, which should shift nothing, yet its vacuum step lies 0.26 ± 0.05 V from that of the stack with no layer, for an unknown cause. So the zero of these shifts is unsure by about that much, and those from the blank were mostly more negative than the measured ones. This layer's mean shift is negative from the blank and positive from the stack with no layer, so the calculation doesn't show which way it moves a threshold.", "threshold_shift_of_all_cells_V": {"mean": -0.036, "standard_error": 0.068, "cells": 126, "mean_from_the_stack_with_no_layer": 0.229}, "r2SCAN": {"vacuum_step_hafnia_less_silica_eV": -0.814, "slab_gap_eV": 2.638, "highest_filled_state_shares": {"Si": 0.0, "O": 0.96, "Hf": 0.04, "In": 0.0, "Nb": 0.0}, "lowest_empty_state_shares": {"Si": 0.02, "O": 0.33, "Hf": 0.01, "In": 0.04, "Nb": 0.6}, "threshold_shift_V": -0.981, "largest_force_left_eV_per_angstrom": 0.087, "dopants": {"In": {"effective_coordination_number": 5.17, "oxygen_bond_angstrom": 2.159, "share_of_its_oxygens_on_Si": 0.32, "share_of_its_oxygens_on_Hf": 0.63}, "Nb": {"effective_coordination_number": 4.59, "oxygen_bond_angstrom": 1.914, "share_of_its_oxygens_on_Si": 0.32, "share_of_its_oxygens_on_Hf": 0.58}}, "Si_O_Si_bridges": 42, "oxygens_on_one_Si": 12, "O_O_bonds": 0}, "structure_from_the_learned_potentials": {"cell_angstrom": [10.5, 10.5, 29.0], "elements": "Si O O Si O O Si O O O O O O O O O O O Si Si O Si O O O O Si Si O O Si O O Si Si O Si O Si Si O O O O Si Si O O O O O O O Si Si O O O Si Si Si O O Si O O O Si O O O Si O O O O Hf O O O O Hf O O O O Hf O O O O O O Hf O Hf O O Hf O O O O Hf Hf Hf Hf Hf O Hf Hf Hf Hf O Hf Hf Hf O Hf O O O O Hf O Hf O O O O O O O O O O Hf O O Hf O Hf O O In O O O O Nb O In O O In O O Nb O Nb In O O O O Nb O O", "tags": "001001101000110110010000100110111011001001111000011011011100100101110101111211211112112222121222212212221121211121221122111221112212122211222112111111111111111111111111", "positions_angstrom": [[9.808, 4.388, 5.9], [6.827, 3.411, 7.694], [9.494, 6.612, 11.875], [0.954, 9.727, 6.347], [6.502, 7.398, 5.351], [4.911, 6.664, 9.733], [2.924, 4.434, 8.872], [2.878, 5.903, 8.256], [8.66, 7.615, 9.647], [0.759, 0.532, 5.362], [5.803, 4.938, 5.903], [9.678, 7.114, 7.355], [6.076, 2.481, 12.337], [4.581, 0.551, 11.322], [9.866, 4.404, 7.515], [3.092, 8.342, 9.161], [9.439, 1.534, 12.058], [4.779, 7.23, 7.188], [6.358, 0.833, 6.335], [8.857, 0.382, 11.097], [8.28, 4.0, 5.506], [10.03, 7.358, 5.792], [0.396, 3.266, 5.407], [7.738, 0.859, 7.234], [6.354, 4.549, 10.004], [0.888, 8.255, 5.666], [6.811, 3.658, 6.097], [9.98, 6.978, 10.347], [2.259, 9.872, 11.058], [4.859, 0.7, 7.052], [0.176, 4.221, 8.921], [2.881, 7.388, 11.72], [0.67, 10.14, 14.052], [3.263, 0.778, 7.486], [5.843, 3.428, 8.967], [2.719, 4.424, 10.5], [3.914, 7.117, 8.532], [10.159, 9.804, 7.369], [1.691, 9.972, 15.344], [6.037, 6.415, 6.547], [4.265, 3.652, 8.513], [7.655, 4.924, 13.131], [6.001, 2.013, 9.719], [1.597, 3.786, 8.283], [5.722, 5.807, 10.816], [0.844, 1.93, 6.212], [7.196, 6.24, 7.705], [6.655, 10.052, 5.354], [10.175, 5.834, 5.225], [2.314, 1.902, 11.386], [10.413, 5.652, 9.591], [2.39, 1.992, 6.775], [0.739, 7.939, 10.306], [3.098, 0.677, 10.679], [7.415, 8.677, 5.749], [9.535, 9.454, 11.592], [0.313, 3.372, 10.387], [3.186, 0.936, 9.088], [9.21, 0.554, 7.881], [8.287, 7.394, 8.124], [1.7, 3.387, 11.285], [6.299, 2.237, 5.491], [8.869, 8.301, 5.104], [2.279, 8.324, 10.599], [10.222, 1.77, 7.412], [6.912, 6.737, 11.4], [7.228, 0.296, 11.295], [5.991, 1.314, 11.176], [7.6, 8.695, 7.391], [9.122, 0.553, 9.498], [2.43, 9.941, 7.015], [7.99, 6.402, 12.533], [5.933, 7.958, 19.67], [5.687, 7.142, 15.101], [2.809, 8.054, 19.504], [6.128, 9.146, 23.884], [4.544, 0.154, 16.051], [5.607, 1.191, 17.679], [2.63, 9.148, 23.886], [9.482, 0.691, 16.13], [7.623, 2.551, 14.635], [7.025, 8.653, 15.266], [1.908, 1.005, 15.966], [4.374, 6.743, 21.882], [1.032, 3.227, 18.34], [2.652, 0.313, 20.237], [4.372, 2.745, 23.458], [9.626, 6.707, 23.843], [0.876, 9.467, 22.073], [2.626, 3.893, 23.896], [0.375, 8.545, 19.047], [6.124, 1.452, 23.829], [0.442, 7.502, 14.04], [2.626, 0.082, 22.353], [0.868, 1.497, 21.873], [6.128, 0.083, 22.356], [4.372, 1.492, 21.873], [4.965, 5.23, 12.108], [9.627, 0.087, 22.359], [9.628, 9.15, 23.891], [0.592, 0.424, 18.275], [4.377, 9.465, 22.067], [7.876, 1.496, 21.877], [4.378, 7.999, 23.463], [4.367, 1.294, 19.484], [0.307, 2.054, 16.959], [0.874, 2.745, 23.463], [9.585, 9.481, 17.647], [6.121, 3.894, 23.886], [0.937, 6.73, 19.699], [7.747, 6.692, 19.786], [2.633, 2.869, 14.741], [7.879, 7.999, 23.464], [3.505, 10.413, 17.932], [6.124, 5.333, 22.362], [2.625, 5.334, 22.369], [4.643, 5.692, 15.832], [8.851, 3.067, 17.153], [0.877, 8.001, 23.468], [9.624, 1.454, 23.834], [8.073, 7.543, 13.675], [1.314, 6.047, 17.834], [3.198, 9.448, 15.135], [9.626, 5.337, 22.37], [7.88, 6.745, 21.881], [4.46, 6.654, 19.733], [8.146, 0.305, 18.18], [8.31, 8.479, 19.043], [7.877, 4.219, 22.076], [7.88, 9.468, 22.071], [2.612, 5.503, 20.14], [2.626, 6.706, 23.839], [1.027, 8.958, 16.502], [2.622, 1.452, 23.824], [0.875, 4.22, 22.081], [6.129, 6.703, 23.834], [2.623, 4.325, 18.309], [9.644, 5.919, 20.154], [4.372, 4.216, 22.071], [7.874, 2.747, 23.463], [9.624, 3.896, 23.895], [6.605, 9.619, 18.695], [6.554, 4.631, 15.735], [0.872, 6.748, 21.885], [3.113, 5.771, 12.855], [6.091, 5.512, 20.239], [0.507, 2.779, 15.007], [8.605, 8.341, 16.37], [8.556, 9.883, 14.131], [2.022, 9.725, 18.868], [5.915, 0.246, 20.2], [1.018, 6.747, 15.869], [4.547, 4.172, 14.318], [2.963, 3.879, 16.37], [7.444, 1.447, 16.525], [1.926, 3.938, 12.845], [6.355, 0.085, 15.166], [9.776, 8.749, 13.343], [4.256, 5.857, 17.838], [6.348, 3.677, 13.744], [9.598, 1.405, 14.072], [9.709, 5.562, 15.767], [7.852, 5.756, 18.005], [4.141, 1.651, 14.794], [2.865, 6.187, 14.919], [8.301, 4.768, 16.561], [3.922, 3.123, 19.191], [5.8, 9.02, 16.985]]}, "structure_after_r2SCAN": {"cell_angstrom": [10.5, 10.5, 29.0], "elements": "Si O O Si O O Si O O O O O O O O O O O Si Si O Si O O O O Si Si O O Si O O Si Si O Si O Si Si O O O O Si Si O O O O O O O Si Si O O O Si Si Si O O Si O O O Si O O O Si O O O O Hf O O O O Hf O O O O Hf O O O O O O Hf O Hf O O Hf O O O O Hf Hf Hf Hf Hf O Hf Hf Hf Hf O Hf Hf Hf O Hf O O O O Hf O Hf O O O O O O O O O O Hf O O Hf O Hf O O In O O O O Nb O In O O In O O Nb O Nb In O O O O Nb O O", "tags": "001001101000110110010000100110111011001001111000011011011100100101110101111211211112112222121222212212221121211121221122111221112212122211222112111111111111111111111111", "positions_angstrom": [[9.808, 4.388, 5.9], [6.827, 3.411, 7.694], [9.388, 6.598, 11.899], [0.954, 9.727, 6.347], [6.502, 7.398, 5.351], [4.885, 6.621, 9.72], [2.918, 4.432, 8.868], [2.878, 5.903, 8.256], [8.645, 7.603, 9.647], [0.759, 0.532, 5.362], [5.803, 4.938, 5.903], [9.678, 7.114, 7.355], [5.852, 2.536, 12.273], [4.511, 0.496, 11.3], [9.866, 4.404, 7.515], [3.074, 8.33, 9.164], [9.301, 1.624, 12.002], [4.779, 7.23, 7.188], [6.358, 0.833, 6.335], [8.754, 0.443, 11.067], [8.28, 4.0, 5.506], [10.03, 7.358, 5.792], [0.396, 3.266, 5.407], [7.738, 0.859, 7.234], [6.366, 4.532, 9.996], [0.888, 8.255, 5.666], [6.811, 3.658, 6.097], [9.93, 6.945, 10.39], [2.182, 9.852, 11.036], [4.859, 0.7, 7.052], [0.164, 4.216, 8.907], [2.884, 7.358, 11.685], [0.237, 10.317, 14.08], [3.263, 0.778, 7.486], [5.836, 3.417, 8.96], [2.666, 4.39, 10.496], [3.914, 7.117, 8.532], [10.159, 9.804, 7.369], [1.262, 10.132, 15.352], [6.037, 6.415, 6.547], [4.265, 3.652, 8.513], [7.48, 4.972, 13.118], [5.936, 1.995, 9.69], [1.591, 3.804, 8.263], [5.721, 5.789, 10.786], [0.844, 1.93, 6.212], [7.196, 6.24, 7.705], [6.655, 10.052, 5.354], [10.175, 5.834, 5.225], [2.26, 1.886, 11.37], [10.366, 5.612, 9.64], [2.39, 1.992, 6.775], [0.697, 7.895, 10.341], [3.031, 0.652, 10.669], [7.415, 8.677, 5.749], [9.419, 9.511, 11.558], [0.258, 3.295, 10.304], [3.151, 0.931, 9.083], [9.21, 0.554, 7.881], [8.287, 7.394, 8.124], [1.605, 3.346, 11.24], [6.299, 2.237, 5.491], [8.869, 8.301, 5.104], [2.237, 8.302, 10.593], [10.222, 1.77, 7.412], [6.853, 6.779, 11.348], [7.133, 0.332, 11.27], [5.882, 1.328, 11.162], [7.6, 8.695, 7.391], [9.076, 0.571, 9.483], [2.43, 9.941, 7.015], [7.877, 6.435, 12.532], [5.381, 8.151, 19.55], [5.3, 7.243, 14.987], [2.24, 8.224, 19.471], [5.555, 9.35, 23.773], [4.118, 0.255, 15.965], [5.102, 1.33, 17.561], [2.057, 9.353, 23.775], [8.993, 0.839, 16.068], [7.236, 2.673, 14.548], [6.618, 8.793, 15.119], [1.472, 1.162, 15.972], [3.802, 6.948, 21.771], [0.575, 3.41, 18.234], [2.098, 0.5, 20.112], [3.8, 2.95, 23.347], [9.054, 6.912, 23.732], [0.304, 9.672, 21.962], [2.054, 4.098, 23.785], [-0.163, 8.698, 18.966], [5.551, 1.657, 23.718], [0.158, 7.682, 14.025], [2.054, 0.287, 22.242], [0.296, 1.702, 21.762], [5.556, 0.288, 22.245], [3.8, 1.697, 21.761], [4.954, 5.209, 12.087], [9.055, 0.292, 22.248], [9.055, 9.355, 23.78], [0.054, 0.595, 18.236], [3.805, 9.67, 21.956], [7.304, 1.701, 21.766], [3.806, 8.204, 23.352], [3.821, 1.455, 19.408], [-0.183, 2.204, 16.917], [0.301, 2.95, 23.352], [9.065, 9.647, 17.583], [5.549, 4.099, 23.775], [0.39, 6.887, 19.611], [7.19, 6.863, 19.67], [2.201, 2.976, 14.713], [7.307, 8.204, 23.352], [3.057, 10.484, 17.87], [5.552, 5.538, 22.251], [2.052, 5.539, 22.257], [4.248, 5.813, 15.78], [8.384, 3.238, 17.082], [0.304, 8.206, 23.357], [9.052, 1.659, 23.722], [7.835, 7.605, 13.64], [0.85, 6.206, 17.753], [2.738, 9.566, 15.087], [9.054, 5.542, 22.258], [7.307, 6.95, 21.77], [3.912, 6.858, 19.648], [7.629, 0.478, 18.101], [7.761, 8.646, 18.923], [7.305, 4.424, 21.965], [7.308, 9.673, 21.96], [2.074, 5.668, 20.042], [2.054, 6.911, 23.728], [0.607, 9.143, 16.525], [2.05, 1.657, 23.713], [0.303, 4.425, 21.97], [5.557, 6.908, 23.722], [2.174, 4.492, 18.219], [9.083, 6.102, 20.04], [3.799, 4.421, 21.96], [7.302, 2.952, 23.352], [9.051, 4.101, 23.784], [6.069, 9.801, 18.588], [6.138, 4.732, 15.596], [0.3, 6.953, 21.774], [3.007, 5.726, 12.81], [5.532, 5.707, 20.129], [0.085, 2.922, 14.965], [8.179, 8.507, 16.243], [8.128, 10.025, 13.968], [1.499, 9.867, 18.749], [5.375, 0.429, 20.096], [0.668, 6.863, 15.803], [4.155, 4.303, 14.19], [2.62, 4.024, 16.304], [6.958, 1.613, 16.436], [1.686, 3.949, 12.776], [5.915, 0.212, 15.033], [9.464, 8.901, 13.343], [3.764, 6.057, 17.748], [5.998, 3.845, 13.622], [9.142, 1.564, 14.029], [9.312, 5.708, 15.71], [7.326, 5.929, 17.873], [3.682, 1.75, 14.707], [2.512, 6.28, 14.824], [7.874, 4.936, 16.464], [3.462, 3.3, 19.103], [5.378, 9.153, 16.842]]}, "run_times": ["melt and quench of 2 cells with the learned potential PET-MAD, 64 runs (168 atoms): 4,223 to 6,777 s each on 4 vCPUs (AMD EPYC).", "r²SCAN relaxation, 127 runs (168 atoms): 143 to 1,041 s each on 16 vCPUs (AMD EPYC, Intel Xeon).", "HSE06 single point, 4 runs (168 atoms): 606 to 761 s each on 16 vCPUs (AMD EPYC, Intel Xeon)."]}